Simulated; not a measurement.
{"material": "C2/m Nb₂Se(100) on Fm-3m Rh(110)", "family": "joints between two conductors", "design": {"substrate": "Rh", "film": "Nb2Se", "fit": 1}, "method": "One abrupt interface between two stoichiometric slabs in vacuum, at 0 K, with the film strained to the substrate. Indices are on the axes of each space group's standard setting. Each crystal was relaxed beforehand in r²SCAN+rVV10 in VASP. The learned potential PET-MAD ranked its faces and endings, and with D3 chose the arrangement, and but for magnetic metals and some other magnets set the film's thinning and inner displacements and each slab's far face, which DFT holds as they are. r²SCAN+rVV10 in our DFT code (PAW, 480 eV, dipole correction) relaxed up to 6 Å on each side of the interface, and the same atoms of each slab alone, for up to three pairs of endings. The values are those of the pair with the highest work of separation less the cost of its two cuts, which is the potential's less what the bare slabs gain in DFT.", "check_against_measurements": {"summary": "The works were compared with published values for 30 pairs. The 6 pairs of solid elements, whose values rest on estimated surface energies, were 0.27 J/m² off (root mean square), but the 24 of a metal on a carbide, nitride or boride, mostly measured as liquid drops and then raised by 28% (the median by which the solid metals' calculated surface energies exceed their liquids' measured surface tensions), were 1.3 J/m² too high on average, and their differences hardly beat predicting none (1.15 against 1.26 J/m²). The work functions of 41 faces, nearly all of elements, were 0.31 eV off, and 0.11 eV too low on average. Works between other compounds, and the distance, are unchecked. About a fifth of the library was added after this comparison: most of its magnets, ordered alloys and semimetals, every crystal of over 24 atoms, and those with Pr, Nd or a noble gas.", "properties": {"work of separation": {"bar": "missed, with an error in a change of 1.18 J/m², against a bar of 0.45 and 1.44 for predicting no change", "least_change_taken_as_resolved": "1.45 J/m²"}, "contact potential": {"bar": "missed, with an error in a change of 0.41 eV, against a bar of 0.30 and 0.82 for predicting no change", "least_change_taken_as_resolved": "0.45 eV"}}}, "warnings": ["Nothing tests how far the two crystals would react in time, or whether this interface could be grown. Other faces, endings or oxygen contents can give very different values."], "substrate": {"formula": "Rh", "space_group": "Fm-3m", "lattice_lengths_A": [3.795, 3.795, 3.795], "face": "(110)", "cells_in_the_ending": 1, "outer_planes_before_relaxing": "Rh, Rh at 1.3 Å, Rh at 2.7 Å", "bare_work_function_eV": 4.54}, "film": {"formula": "Nb2Se", "space_group": "C2/m", "lattice_lengths_A": [13.995, 3.426, 9.312], "face": "(100)", "cells_in_the_ending": 1, "outer_planes_before_relaxing": "Nb₂Se, Se at 0.9 Å, Nb at 2.0 Å, Nb₂ at 2.4 Å", "on_the_relaxed_bare_face": "each element's outermost atom lies at a depth of 0.0 Å for Se and 0.2 Å for Nb", "note": "The lattice lengths are the unstrained crystal's, and the bare levels the strained film's.", "bare_work_function_eV": 4.03}, "fit": "2 cells of Nb₂Se(100) on 6 of Rh(110), with [010] along [1-1-1], in 61.1 Å² and 102 atoms; the film is strained by −0.2% and −4.1% in the plane and +1.7% along its normal", "values": {"work_of_separation_J_per_m2": 3.39, "shortest_distance_across_A": 2.51, "contact_potential_eV": -0.51}, "standard_errors": {}, "definitions": {"work_of_separation_J_per_m2": "The energy to part the interface into two relaxed slabs, with the film still strained.", "shortest_distance_across_A": "The shortest distance between an atom of the substrate and one of the film.", "contact_potential_eV": "The film's work function less the substrate's, on the bare faces that join."}, "search": ["the learned potential PET-MAD, with D3's dispersion, relaxed 32 placings, and has a work of separation of 3.62 J/m² for this one", "Nb₂Se ends, before relaxing and in one cell of its face, in Nb₂Se, Se at 0.9 Å, Nb at 2.0 Å, Nb₂ at 2.4 Å"], "other_endings": [], "bonding": "shortest distance across 2.51 Å (Nb–Rh, the film's atom first); contacts within 1.17 times their covalent radii and 0.7 Å of both atoms' shortest: Nb–Rh 19.6 per nm² at 2.51–3.27 Å, Se–Rh 8.2 per nm² at 2.51–2.76 Å", "structure": {"cell_A": [[5.366, 3.794, 0.0], [-5.366, 7.589, 0.0], [0.0, 0.0, 38.4]], "symbols": "Rh Rh Rh Rh Rh Rh Rh Rh Rh Rh Rh Rh Rh Rh Rh Rh Rh Rh Rh Rh Rh Rh Rh Rh Rh Rh Rh Rh Rh Rh Rh Rh Rh Rh Rh Rh Rh Rh Rh Rh Rh Rh Rh Rh Rh Rh Rh Rh Rh Rh Rh Rh Rh Rh Se Nb Nb Se Nb Nb Nb Nb Se Nb Nb Se Se Nb Nb Se Nb Nb Nb Nb Se Nb Nb Se Se Nb Nb Se Nb Nb Nb Nb Se Nb Nb Se Se Nb Nb Se Nb Nb Nb Nb Se Nb Nb Se", "substrate_atoms": 54, "positions_from_the_learned_potential_A": [[-2.68, 3.79, 6.94], [-1.34, 5.69, 8.14], [0.0, 3.8, 9.5], [-1.34, 5.69, 10.87], [-2.68, 3.79, 12.17], [-1.34, 5.69, 13.5], [2.68, 7.58, 14.86], [-1.32, 5.68, 16.16], [2.69, 7.56, 17.49], [-2.68, 7.59, 6.94], [-1.34, 9.49, 8.14], [0.0, 7.59, 9.5], [-1.34, 9.49, 10.87], [-2.68, 7.59, 12.17], [-1.34, 9.49, 13.51], [-2.68, 7.59, 14.85], [-1.35, 9.51, 16.19], [-2.71, 7.62, 17.45], [-5.36, 7.59, 6.94], [1.34, 1.9, 8.14], [-2.68, 7.59, 9.5], [1.34, 1.9, 10.87], [0.0, 0.0, 12.17], [1.34, 1.9, 13.51], [-5.36, 7.59, 14.88], [1.32, 1.92, 16.25], [-5.33, 7.56, 17.53], [0.01, 3.79, 6.94], [1.34, 5.69, 8.14], [2.68, 3.8, 9.5], [1.34, 5.69, 10.87], [0.0, 3.79, 12.17], [1.34, 5.69, 13.51], [0.0, 3.78, 14.88], [1.35, 5.67, 16.2], [-0.01, 3.78, 17.53], [0.01, 7.59, 6.94], [-4.02, 5.69, 8.14], [-2.68, 3.8, 9.5], [-4.02, 5.69, 10.87], [0.0, 7.59, 12.17], [-4.02, 5.7, 13.49], [-0.01, 7.6, 14.82], [-4.0, 5.72, 16.2], [0.05, 7.65, 17.39], [2.69, 3.79, 6.94], [-1.34, 1.9, 8.14], [-5.36, 7.59, 9.5], [-1.34, 1.9, 10.87], [2.68, 3.79, 12.17], [4.02, 5.68, 13.52], [2.69, 3.8, 14.9], [4.02, 5.67, 16.22], [2.63, 3.73, 17.6], [0.85, 2.04, 31.46], [-4.67, 7.0, 31.29], [-2.07, 6.15, 30.95], [-2.25, 3.56, 30.57], [-0.88, 1.64, 29.45], [-3.55, 8.28, 29.04], [-0.89, 7.33, 28.74], [-0.86, 4.44, 28.44], [0.52, 2.52, 27.39], [-5.07, 7.6, 26.59], [-2.39, 6.59, 26.57], [0.12, 5.89, 26.4], [1.98, 3.31, 24.33], [-3.55, 8.3, 24.17], [-0.88, 7.29, 24.16], [-1.1, 4.77, 23.42], [0.3, 2.83, 22.32], [-5.04, 7.58, 21.91], [-2.44, 6.62, 21.72], [0.27, 5.66, 21.38], [1.66, 3.79, 20.21], [1.39, 1.36, 19.36], [-1.28, 7.78, 19.51], [-1.36, 5.12, 19.36], [3.53, 3.93, 31.46], [-1.99, 8.9, 31.29], [0.62, 8.05, 30.95], [0.43, 5.46, 30.57], [1.81, 3.53, 29.45], [-0.87, 10.18, 29.04], [-3.57, 5.43, 28.74], [1.82, 6.34, 28.44], [3.2, 4.42, 27.39], [-2.39, 9.5, 26.59], [0.29, 8.49, 26.57], [-2.56, 3.99, 26.4], [-0.7, 1.42, 24.33], [-0.87, 10.2, 24.17], [-3.56, 5.39, 24.16], [1.58, 6.67, 23.4], [3.0, 4.72, 22.32], [-2.39, 9.47, 21.93], [0.28, 8.56, 21.7], [-2.38, 3.78, 21.38], [-1.01, 1.87, 20.24], [4.14, 3.14, 19.61], [-3.89, 5.88, 19.13], [1.28, 7.05, 19.48]], "relaxed_positions_A": [[-2.68, 3.79, 6.94], [-1.34, 5.69, 8.14], [0.0, 3.8, 9.5], [-1.34, 5.69, 10.87], [-2.68, 3.79, 12.17], [-1.34, 5.69, 13.49], [2.67, 7.58, 14.86], [-1.33, 5.68, 16.15], [2.69, 7.59, 17.49], [-2.68, 7.59, 6.94], [-1.34, 9.49, 8.14], [0.0, 7.59, 9.5], [-1.34, 9.49, 10.87], [-2.68, 7.59, 12.17], [-1.34, 9.49, 13.51], [-2.68, 7.6, 14.85], [-1.34, 9.51, 16.19], [-2.71, 7.63, 17.45], [-5.36, 7.59, 6.94], [1.34, 1.9, 8.14], [-2.68, 7.59, 9.5], [1.34, 1.9, 10.87], [0.0, 0.0, 12.17], [1.34, 1.9, 13.51], [-5.36, 7.6, 14.87], [1.33, 1.92, 16.25], [-5.33, 7.56, 17.53], [0.01, 3.79, 6.94], [1.34, 5.69, 8.14], [2.68, 3.8, 9.5], [1.34, 5.69, 10.87], [0.0, 3.79, 12.17], [1.34, 5.69, 13.51], [0.01, 3.79, 14.87], [1.34, 5.68, 16.19], [-0.03, 3.79, 17.51], [0.01, 7.59, 6.94], [-4.02, 5.69, 8.14], [-2.68, 3.8, 9.5], [-4.02, 5.69, 10.87], [0.0, 7.59, 12.17], [-4.02, 5.7, 13.49], [-0.01, 7.61, 14.83], [-4.0, 5.72, 16.22], [0.05, 7.63, 17.39], [2.69, 3.79, 6.94], [-1.34, 1.9, 8.14], [-5.36, 7.59, 9.5], [-1.34, 1.9, 10.87], [2.68, 3.79, 12.17], [4.03, 5.68, 13.51], [2.69, 3.8, 14.91], [4.02, 5.67, 16.21], [2.63, 3.76, 17.6], [0.85, 2.02, 31.49], [-4.67, 6.98, 31.32], [-2.07, 6.14, 30.98], [-2.25, 3.54, 30.6], [-0.88, 1.62, 29.48], [-3.56, 8.26, 29.07], [-0.89, 7.31, 28.77], [-0.87, 4.42, 28.47], [0.51, 2.5, 27.42], [-5.08, 7.58, 26.62], [-2.4, 6.57, 26.6], [0.11, 5.87, 26.43], [1.98, 3.3, 24.36], [-3.56, 8.28, 24.2], [-0.88, 7.27, 24.19], [-1.1, 4.74, 23.45], [0.3, 2.8, 22.31], [-5.05, 7.54, 21.94], [-2.44, 6.59, 21.76], [0.29, 5.62, 21.43], [1.66, 3.76, 20.18], [1.4, 1.28, 19.46], [-1.28, 7.73, 19.51], [-1.35, 5.09, 19.37], [3.53, 3.91, 31.49], [-1.99, 8.88, 31.32], [0.61, 8.03, 30.98], [0.43, 5.44, 30.6], [1.8, 3.52, 29.48], [-0.88, 10.16, 29.07], [-3.57, 5.41, 28.77], [1.82, 6.32, 28.47], [3.2, 4.4, 27.42], [-2.39, 9.48, 26.62], [0.28, 8.47, 26.6], [-2.57, 3.97, 26.43], [-0.71, 1.4, 24.36], [-0.88, 10.18, 24.2], [-3.56, 5.37, 24.19], [1.58, 6.64, 23.43], [2.98, 4.7, 22.33], [-2.38, 9.43, 21.95], [0.27, 8.53, 21.74], [-2.38, 3.75, 21.41], [-1.01, 1.84, 20.26], [4.15, 3.1, 19.62], [-3.91, 5.84, 19.13], [1.28, 7.02, 19.49]], "largest_force_eV_per_A": 0.048}, "run_times": ["structure search with the learned potential PET-MAD and D3 (102 atoms): 210 s on 16 vCPUs (AMD EPYC).", "r²SCAN+rVV10 relaxation of a slab in our DFT code, 3 runs (48 to 102 atoms): 55 to 298 s each on 16 vCPUs (AMD EPYC, Intel Xeon).", "r²SCAN+rVV10 single point of a slab in our DFT code, 3 runs (48 to 102 atoms): 50 to 249 s each on 16 vCPUs (AMD EPYC, Intel Xeon)."]}